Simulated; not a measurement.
{"formula": "TiCl2", "space_group": "P-3m1", "property": "relaxed structure and ground state", "method": {"name": "BEEF-vdW", "program": "VASP 6.6.1", "in_general": "The crystal is relaxed with density functional theory in VASP, a plane-wave PAW code, using BEEF-vdW, a nonlocal van der Waals functional that was trained on molecules, solids and surfaces, with spin. DFT starts from a learned potential's guess (PET-MAD or PET-OMat) where that lies near the starting structure, and from the starting structure too where the guess goes far. A few collinear magnetic orders are tried wherever a moment survives, and the relaxation keeps the starting symmetry unless such an order lowers it. All this is at 0 K, for perfectly ordered crystals, without zero-point energy, spin–orbit coupling or a Hubbard U. VASP gives the energies, forces and stresses, and our own optimiser moves the atoms and the cell, with the stress corrected for the finite cutoff."}, "caution": "Some of these results are doubtful; see the notes after them.", "structure": {"cell": {"a": 3.632, "c": 6.219}, "sites": [["Ti", "1a", 0, 0, 0], ["Cl", "2d", "1/3", "2/3", 0.2332]], "relaxed_in": "BEEF-vdW", "starting_structure": "a calculated one from the Materials Project", "before_relaxation": {"space_group": "P-3m1", "cell": {"a": 3.527, "c": 6.824}, "sites": [["Ti", "1a", 0, 0, 0], ["Cl", "2d", "1/3", "2/3", 0.2195]]}}, "values": {"volume_Å3_per_atom": 23.68, "density_g_per_cm3": 2.78, "formation_energy_eV_per_atom": -1.566, "band_gap_eV": 0.35, "least_direct_gap_eV": 0.44, "magnetic_order": "antiferromagnetic", "net_spin_moment_μB_per_formula_unit": 0.0, "largest_atomic_spin_moment_μB": 1.42}, "measured": ["Measured at an unlisted temperature: a = 3.561 Å and c = 5.875 Å (Wyckoff, Crystal Structures, volume 1, 1963; COD 9009121). The relaxed volume is 10.1% larger. Only the cell is compared, since that entry's coordinates are uncertain."], "notes_on_the_results": {"notes": ["Relaxed TiCl₂: space group P-3m1, 3 atoms in the primitive cell, 23.68 Å³ per atom, 2.78 g/cm³", "Neighbours: Ti has 6 Cl at 2.55 Å [TiCl₆ octahedron]. Cl has 3 Ti at 2.55 Å. The shortest Ti–Ti distance is 3.63 Å.", "The strongest bonds, judged by their lengths, form layers, and the shortest contact between those is Cl–Cl at 3.93 Å.", "DFT ends in this structure both from the starting structure and from a learned potential's guess.", "Formation energy: −1.566 eV per atom, from hcp Ti (space group P6_3/mmc) and Cl₂ molecules.", "Magnetism: undecided, since the states that were compared may fill their orbitals differently. The results here are for the one that ends lowest, which is antiferromagnetic, with no net moment. Spins are opposed in 2/3 of the Ti–Ti pairs at 3.63 Å. The spins form alternating (011) layers, 2.8 Å apart. The moments within atomic spheres, whose radii are about 0.4 of each atom's shortest bond and so grow with it, are Ti ±1.42 μB.", "This is the lowest state found from 17 collinear starts. On one structure close to the final one, rougher runs with fewer k-points give the states these energies in meV per Ti, by the share of Ti–Ti pairs that are opposed: this order (2/3 at 3.63 Å and all at 6.22 Å), −35; 2/3 at 3.63 Å and none at 6.22 Å, −35; parallel, 0; none at 3.63 Å and all at 6.22 Å, +1.0. With each relaxed and with the full k-points, this state lies 32 meV per Ti below parallel spins. In the list, the states at 0 and +1.0 are metals.", "The starting symmetry leaves electrons in a partly filled degenerate level, which this order's lower symmetry splits. Parallel spins weren't found with it split alike, so the difference between the two isn't a coupling of spins alone, and isn't counted as one.", "This order strains the crystal by up to 0.5% and shifts atoms by up to 0.01 Å, which is averaged out in the structure above. Before that averaging, Ti has 6 Cl (4 at 2.54 and 2 at 2.57 Å).", "Band gap (BEEF-vdW): 0.35 eV, indirect. The least direct gap is 0.44 eV. That is in the zone of the magnetic cell, which is twice as large as the crystal's primitive cell and folds its bands."]}, "run_times": {"this_calculation": ["VASP, BEEF-vdW single point, 49 runs: from 15 s (3 atoms, 243 k-points, light settings) to 10 min (12 atoms, 64 k-points, spin-polarised, cell with vacuum, light settings) on 16 vCPUs, summing to 93 min.", "The learned potential PET-OMat, finite-difference Hessian to precondition DFT's relaxation, 16 runs: from 5 s (3 atoms) to 13 s (6 atoms) on 4 vCPUs, summing to 2.2 min.", "VASP, BEEF-vdW relaxation, unconverged, 2 runs (spin-polarised, 26 steps): 23 min (3 atoms, 375 k-points) and 68 min (6 atoms, 49 k-points) on 16 vCPUs (AMD EPYC).", "VASP, BEEF-vdW relaxation, 14 runs (spin-polarised): from 82 s (3 atoms, 144 k-points, 3 steps) to 39 min (3 atoms, 900 k-points, cell with vacuum, 22 steps) on 16 vCPUs, summing to 2.0 h.", "VASP, BEEF-vdW single point with band energies (6 atoms, 135 k-points, bands at 380 k-points, spin-polarised): 7.4 min on 16 vCPUs (AMD EPYC).", "Together these used 83 vCPU-hours."]}}